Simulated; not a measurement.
{"formula": "Ta2GeB", "space_group": "P6_3/mmc", "property": "plasma frequency and Fermi velocity", "method": {"name": "r²SCAN", "program": "The DFT code and BoltzTraP2 26.3.1", "known_error": "In our tests on 28 metals, its plasma frequencies missed the measured ones by 13% in the median and were mostly too high, most of all in the magnets Fe and FeSn, at 1.7 and 2.6 times the measured."}, "notes": ["BoltzTraP2 interpolated the bands from 2240 irreducible k-points. The sums over the Fermi surface are at 300 K, without spin–orbit coupling. The plasma frequency is Drude's, unscreened. All electrons are taken to have one mean free path λ, which isn't calculated. Correlations that make electrons heavier are left out."], "structure": {"cell": {"a": 3.275, "c": 12.634}, "sites": [["Ta", "4f", "1/3", "2/3", 0.5974], ["Ge", "2c", "1/3", "2/3", 0.25], ["B", "2a", 0, 0, 0]], "relaxed_in": "r²SCAN", "starting_structure": "a calculated one from the Open Quantum Materials Database"}, "values": {"plasma_frequency_eV": 4.71, "rms_fermi_velocity_1e5_m_per_s": 5.37, "resistivity_times_mean_free_path_1e-16_ohm_m2": 13.2, "lowest_plasma_frequency_eV": 3.75, "highest_plasma_frequency_eV": 6.2, "resistivity_times_mean_free_path_along_best_axis_1e-16_ohm_m2": 8.29, "resistivity_times_mean_free_path_along_worst_axis_1e-16_ohm_m2": 18.7}, "ground_state": {"method": "r²SCAN", "program": "dft", "energy_above_hull_meV_per_atom": 69, "magnetic_order": "none"}, "notes_on_the_results": {"notes": ["The plasma frequency is 3.75 eV in the ab plane and 6.20 along c, with a root mean square of 4.71. On their own k-mesh, these sums have 0.43 states per eV and atom at the Fermi level.", "The resistivity times λ is 18.7 × 10⁻¹⁶ Ω m² in the ab plane and 8.29 along c, with a harmonic mean of 13.2."]}, "run_times": {"this_property": ["r²SCAN single point with band energies, 2 runs (8 atoms, 576 k-points): 9 s (bands at 72 k-points) and 10 s (bands at 176 k-points) on 4 vCPUs (AMD EPYC).", "r²SCAN single point with band energies, 7 runs (8 atoms, 576 k-points): from 8 s (bands at 400 k-points) to 48 s (bands at 2,240 k-points) on 16 vCPUs, summing to 2.0 min.", "BoltzTraP2, band interpolation and Boltzmann transport, 5 runs (8 atoms, 7 bands): from 7 s (72 irreducible k-points) to 60 s (2,240 irreducible k-points) on 4 vCPUs (AMD EPYC), summing to 99 s.", "Together these used 39 vCPU-minutes."]}}